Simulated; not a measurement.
{"formula": "Sc6PdP2S3", "space_group": "C2/m", "property": "Bader charges", "method": {"name": "r²SCAN, with Bader's analysis of the density", "program": "our DFT code", "known_error": "In our tests on over 100 crystals, our DFT code's and VASP's mean charges of an element differed by 0.01 e in the median, and by about 0.3 e at most, in perchlorates, where our DFT code's match a calculation with all the electrons."}, "notes": ["A Bader charge is not an oxidation state: in a salt it's usually smaller, and in an alloy it also counts how the atoms share the space.", "Our own script averages the atoms' charges, and gives any maximum of the density on a bond between two like atoms of a non-metal or metalloid to those atoms.", "Electrons between the atoms, as in an electride, count as an atom's unless the density has a maximum there."], "values": {"mean_charges_e": {"Sc": 1.66, "Pd": -1.63, "P": -1.87, "S": -1.53}, "mean_basin_volumes_Å3": {"Sc": 10.7, "Pd": 27.8, "P": 26.8, "S": 25.2}}, "structure": {"cell": {"a": 16.334, "b": 3.709, "c": 7.538, "beta": 104.04}, "sites": [["Sc", "4i", 0.1702, 0, 0.5773], ["Sc", "4i", 0.1705, 0, 0.0902], ["Sc", "4i", 0.4996, 0, 0.7431], ["Pd", "2a", 0, 0, 0], ["P", "4i", 0.3347, 0, 0.6691], ["S", "2c", 0, 0, 0.5], ["S", "4i", 0.333, 0, 0.1681]], "relaxed_in": "r²SCAN", "starting_structure": "a calculated one from the Alexandria database"}, "ground_state": {"method": "r²SCAN", "program": "our DFT code", "energy_above_hull_meV_per_atom": 75, "magnetic_order": "none"}, "run_times": {"this_property": ["Our DFT code, r²SCAN single point with Bader charges (12 atoms, 450 k-points): 21 s on 16 vCPUs (Intel Xeon)."]}}